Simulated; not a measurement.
{"formula": "Ti2Co3Ga", "space_group": "P-3m1", "property": "surface energy and work function", "of": {"face": "(1 1 -2 0)", "termination": "Ti2Co3Ga, with Ti2Co3Ga at 2.07 Å beneath it as cut"}, "method": {"name": "r²SCAN on a slab", "program": "dft", "known_error": "In our r²SCAN tests on four faces of Fe and Ni, work functions were 0.25 to 1.0 eV too low, and Fe's mean surface energy matched measurement; other magnets' are untested."}, "notes": ["The slab was started in the crystal's magnetic order, and no other was tried at the face.", "The surface stress is rough: in our test on one face of a metal, it went from 0.8 to 1.9 N/m with the mesh and the thickness.", "The moments are sizes, for each element's outermost atoms, however deep those lie. Each is within a sphere whose radius is about 0.4 of its atom's shortest bond, so a change in that bond at the face changes the value by that alone.", "The slab is bare and stoichiometric. A learned potential (PET-OMat) chose its cut and starting positions, from which r²SCAN relaxed it. A reconstruction may have been missed, and no other thickness was tried.", "The remaining notes are on the crystal's structure and ground state.", "r²SCAN puts the magnetic metals Cr, Fe and Co too low in energy beside many of their compounds, so one that has been made can seem unstable, most of all where that element is among its competing phases.", "r²SCAN can give a metal moments that are too large, or that the real one lacks, and can choose the wrong order."], "caution": "Some of these results are doubtful; see the notes after them.", "values": {"surface_energy_J_per_m2": 2.37, "work_function_eV": 4.38, "tensile_surface_stress_averaged_over_directions_N_per_m": 2.5, "outer_atoms_move_out_from_slab_middle_A": {"Co": -0.11, "Ga": 0.02, "Ti": {"least": -0.07, "greatest": 0.12}}, "moment_within_spheres_of_topmost_atoms_μB": {"Co": 1.2, "Ti": 0.57}, "their_moment_within_spheres_in_the_crystal_μB": {"Co": 1.09, "Ti": 0.32}}, "structure": {"cell": {"a": 4.135, "c": 10.197}, "sites": [["Ti", "1a", 0, 0, 0], ["Ti", "1b", 0, 0, 0.5], ["Ti", "2d", "1/3", "2/3", 0.1771], ["Co", "2c", 0, 0, 0.248], ["Co", "2d", "1/3", "2/3", 0.4185], ["Co", "2d", "1/3", "2/3", 0.9188], ["Ga", "2d", "1/3", "2/3", 0.6641]], "relaxed_in": "r²SCAN", "starting_structure": "a calculated one from the Alexandria database", "slab": {"atoms": 60, "thickness_A": 10.3, "surface_cell": {"a": 7.16, "b": 10.2, "gamma": 90.0}}}, "ground_state": {"method": "r²SCAN", "program": "dft", "energy_above_hull_meV_per_atom": 8, "magnetic_order": "ferromagnetic"}, "notes_on_the_results": {"notes": ["Those differ slightly, which adds to the error of any difference between the runs, and can by itself fail a check.", "The cut breaks 21.9 Ti–Co (2.49 to 2.58 Å), 16.4 Co–Co (2.91 to 2.95 Å), 11.0 Co–Ga (2.53 to 2.55 Å), 11.0 Ti–Ga (2.88 to 2.92 Å) and 5.5 Ti–Ti (2.99 Å) bonds per nm², for the two new faces together."]}, "run_times": {"this_property": ["The learned potential PET-OMat, first guess at the structure, which DFT may not use (12 atoms): 8 s on 4 vCPUs (AMD EPYC).", "The learned potential PET-OMat, screening and relaxations of candidate slabs, 3 runs (at most 96 atoms): from 33 s (1 face) to 2.6 min (13 faces) on 16 vCPUs (AMD EPYC), summing to 3.7 min.", "r²SCAN relaxation in a fixed cell, 3 runs (spin-polarised, cell with vacuum): from 3.0 min (36 atoms, 36 k-points, 6 steps) to 4.4 min (60 atoms, 24 k-points, 7 steps) on 16 vCPUs (Intel Xeon), summing to 11 min.", "r²SCAN single point, 8 runs (spin-polarised): from 13 s (12 atoms, 1,372 k-points) to 4.9 min (60 atoms, 48 k-points, cell with vacuum) on 16 vCPUs, summing to 16 min.", "r²SCAN relaxation in a fixed cell, with its SCF unconverged (12 atoms, 81 k-points, spin-polarised, cell with vacuum): 2.6 min on 16 vCPUs (Intel Xeon).", "r²SCAN relaxation in a fixed cell (12 atoms, 81 k-points, spin-polarised, cell with vacuum, 6 steps): 3.7 min on 16 vCPUs (AMD EPYC).", "Together these used 10 vCPU-hours.", "These runs were for 4 cuts of its faces together."]}}